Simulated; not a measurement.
{"formula": "PtHg2", "space_group": "P4/mmm", "property": "the elastic constants, and the bulk, shear and Young's moduli, in a hybrid", "method": {"name": "small strains in a hybrid, starting from the crystal as relaxed in HSEsol", "program": "dft", "run_in": "HSEsol", "as_run": ["The DFT code strained the relaxed crystal in HSEsol. Its stresses are corrected for a coarse k-mesh by runs of r²SCAN. r²SCAN has next to no gap there, so a second coarse mesh checks that correction."], "by_quantity": ["bulk modulus: HSEsol, Hill's mean"], "in_general": "The crystal is strained slightly along each independent direction, in the hybrid that relaxed it and its own magnetic order. Each cell's atoms are relaxed on a coarse k-mesh, and r²SCAN's change of stress on a fine one corrects for that, except in a magnetic or correlated insulator, or where a strain nearly closes r²SCAN's gap. The moduli are Hill's means at 0 K. The DFT code relaxes the crystal and each strained cell's atoms, and gives the stresses. Our own scripts combine them and fit the constants."}, "caution": "Some of these results are doubtful; see the notes after them.", "structure": {"cell": {"a": 4.697, "c": 2.93}, "sites": [["Pt", "1a", 0, 0, 0], ["Hg", "2e", 0, 0.5, 0.5]], "relaxed_in": "HSEsol", "starting_structure": "a measured one from the Crystallography Open Database"}, "values": {"bulk_modulus_in_GPa": 114, "shear_modulus_in_GPa": 36, "Young's_modulus_in_GPa": 97}, "notes_on_the_results": {"notes": ["The DFT code strained the relaxed crystal in HSEsol. Its stresses are corrected for a coarse k-mesh by runs of r²SCAN. r²SCAN has next to no gap there, so a second coarse mesh checks that correction.", "Elastic constants in GPa (atoms relaxed under strains of about 2%, x along a and y in the plane of a and b): C₁₁ = 183, C₁₂ = 43.5, C₁₃ = 92.6, C₃₃ = 236, C₄₄ = 41.4, C₆₆ = 10.3.", "A polycrystal, by Hill's mean: bulk modulus 114 GPa, shear modulus 35.8 GPa, Young's modulus 97.1 GPa, Poisson's ratio 0.36. The crystal is so anisotropic that the mean is only a rough guide, since Reuss's and Voigt's bounds put the shear modulus between 28.0 and 43.5 GPa.", "With 686 k-points on the coarse mesh in place of 539, the bulk and shear moduli are 114 and 34.7 GPa, and single strains' stiffnesses move by up to 6%.", "Held at HSEsol's lattice and not its own, and with its atoms relaxed, r²SCAN gives a bulk modulus of 123 GPa and a shear modulus of 33.0 GPa."], "on_the_method": {"caveats": ["With 686 k-points on the coarse mesh in place of 539, the bulk and shear moduli are 114 and 34.7 GPa, and single strains' stiffnesses move by up to 6%."]}}, "run_times": {"this_calculation": ["r²SCAN relaxation in a fixed cell for the elastic constants, 5 runs (3 atoms, 6,400 k-points, 1 step): 12 to 66 s each on 16 vCPUs (Intel Xeon), summing to 3.1 min.", "HSEsol relaxation in a fixed cell for the elastic constants, 4 runs (3 atoms, 539 k-points, 1 step): 37 to 78 s each on 16 vCPUs, summing to 3.5 min.", "r²SCAN single point for the elastic constants, 9 runs (3 atoms): from 4 s (539 k-points) to 22 s (6,400 k-points) on 4 vCPUs, summing to 70 s.", "r²SCAN single point for the elastic constants, 3 runs (3 atoms, 6,400 k-points): 11 to 35 s each on 16 vCPUs, summing to 57 s.", "HSEsol single point for the elastic constants, 4 runs (3 atoms, 686 k-points): 76 s to 2.5 min each on 16 vCPUs (AMD EPYC), summing to 6.9 min.", "Together these used 4.0 vCPU-hours."]}}